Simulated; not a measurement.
{"formula": "NaLi2AsS4", "space_group": "Pmn2_1", "property": "refractive index and optical absorption", "method": {"name": "r²SCAN by independent particles, moved to HSE06's gap, without excitons, local fields, phonons or spin–orbit coupling", "program": "dft", "known_error": "In our tests on 54 crystals with direct gaps over 1.2 eV, it missed the refractive index measured below the gap by 3% on average, while Abbe numbers were about a quarter too high, and absorption near the edge was often only half the measured."}, "notes": ["The onsets share the error of HSE06's gap. In our tests on 150 semiconductors to which it gave 1 to 4 eV, HSE06 missed the measured gap by 0.3 eV on average, and was up to about 1 eV too narrow in ionic ones.", "Coordinates of k are in the reciprocal axes of the conventional cell.", "The remaining notes are on the crystal's structure and ground state.", "The gap in r²SCAN is typically 20 to 30% too narrow, by our tests."], "structure": {"cell": {"a": 8.852, "b": 6.31, "c": 6.243}, "sites": [["Na", "2a", 0, 0.1962, 0], ["Li", "4b", 0.2484, 0.3036, 0.4854], ["As", "2a", 0, 0.8098, 0.4693], ["S", "2a", 0, 0.1478, 0.5401], ["S", "2a", 0, 0.7601, 0.1236], ["S", "4b", 0.2027, 0.6684, 0.6006]], "relaxed_in": "r²SCAN", "starting_structure": "a calculated one from the Open Quantum Materials Database"}, "values": {"refractive_index_at_long_wavelengths": 2.06, "electronic_permittivity": 4.24, "refractive_index_at_589_nm": 2.14, "refractive_index_at_589_nm_by_polarisation": {"along a": 2.14, "along b": 2.15, "along c": 2.13}, "birefringence_at_long_wavelengths": 0.013, "birefringence_at_589_nm": 0.018, "abbe_number": 18, "onset_of_direct_absorption_at_1_per_μm_eV": 3.7, "onset_above_band_gap_eV": 0.34, "onset_of_direct_absorption_at_10_per_μm_eV": 4.04, "direct_absorption_at_589_nm_per_μm": 0, "efficiency_of_an_ideal_solar_cell_0.5_μm_thick_by_direct_absorption_percent": 0.6}, "ground_state": {"method": "r²SCAN", "program": "dft", "energy_above_hull_meV_per_atom": 11, "magnetic_order": "none"}, "notes_on_the_results": {"notes": ["Every transition is moved up by 0.81 eV, which makes the least direct gap 3.46 eV, as in HSE06. The band gap in HSE06 is 3.36 eV, and without phonons nothing is absorbed between the two.", "The transition across r²SCAN's least direct gap, at a point near k = (0, 0.5, 0.23), is forbidden or nearly so: its Kane energy 2|p|²/m is under 0.01 eV. The first transition at that point whose mean Kane energy is 1 eV or more lies 2.33 eV higher.", "The polarisations' onsets lie close together: their spread, from where one reaches 1 per μm to where all do, is 0.02 eV.", "Up to 10 eV, the mean ε₂, smoothed by 0.1 eV, has peaks of 3.0 at 4.5 eV, 6.2 at 6.5 eV, 7.6 at 7.8 eV and 7.7 at 9.7 eV.", "The remaining notes are on the crystal's structure and ground state.", "The crystal lies 11 meV per atom above another structure of this formula, one from Alexandria in space group I-42m."]}, "run_times": {"this_property": ["HSE06 single point with band energies (16 atoms, 36 k-points, bands at 9 k-points): 35 s on 16 vCPUs (Intel Xeon).", "r²SCAN single point with independent-particle optics (16 atoms, 72 k-points, 36-point k-mesh for the optics, 120 bands, k·p interpolation between the k-points): 84 s on 4 vCPUs (Intel Xeon).", "r²SCAN single point with independent-particle optics (16 atoms, 72 k-points, 1 k-point for the optics, 31 empty bands): 44 s on 4 vCPUs (Intel Xeon).", "Together these used 18 vCPU-minutes."]}}